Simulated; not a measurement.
{"formula": "Y2Co3Ni", "space_group": "R-3m", "property": "surface energy and work function", "of": {"face": "(1 0 -1 1)", "termination": "half a plane of Co, with Y at 0.49 Å beneath it as cut"}, "method": {"name": "r²SCAN on a slab", "program": "dft", "known_error": "In our r²SCAN tests on four faces of Fe and Ni, work functions were 0.25 to 1.0 eV too low, and Fe's mean surface energy matched measurement; other magnets' are untested."}, "notes": ["The slab was started in the crystal's magnetic order, and no other was tried at the face.", "The surface stress is rough: in our test on one face of a metal, it went from 0.8 to 1.9 N/m with the mesh and the thickness.", "The moments are sizes, for each element's outermost atoms, however deep those lie. Each is within a sphere whose radius is about 0.4 of its atom's shortest bond, so a change in that bond at the face changes the value by that alone.", "The cut leaves half of one plane on each side, and a face that ends in a whole plane can have very different values.", "The cut breaks 30.6 Y–Co (2.93 to 3.17 Å), 13.1 Y–Y (3.11 to 3.16 Å), 8.7 Co–Co (2.47 Å), 8.7 Y–Ni (2.92 Å) and 4.4 Co–Ni (2.63 Å) bonds per nm², for the two new faces together.", "The slab is bare and stoichiometric. A learned potential (PET-OMat) chose its cut and starting positions, from which r²SCAN relaxed it. A reconstruction may have been missed, and no other thickness was tried.", "The remaining notes are on the crystal's structure and ground state.", "r²SCAN puts the magnetic metals Cr, Fe and Co too low in energy beside many of their compounds, so one that has been made can seem unstable, most of all where that element is among its competing phases.", "r²SCAN can give a metal moments that are too large, or that the real one lacks, and can choose the wrong order."], "structure": {"cell": {"a": 4.932, "c": 13.248}, "sites": [["Y", "6c", 0, 0, 0.3806], ["Co", "9d", 0.5, 0, 0.5], ["Ni", "3a", 0, 0, 0]], "relaxed_in": "r²SCAN", "starting_structure": "a calculated one from the Alexandria database", "slab": {"atoms": 36, "thickness_A": 12.2, "surface_cell": {"a": 5.25, "b": 8.73, "gamma": 94.1}}}, "values": {"surface_energy_J_per_m2": 1.72, "work_function_eV": 2.8, "tensile_surface_stress_averaged_over_directions_N_per_m": 3.7, "outer_atoms_move_out_from_slab_middle_A": {"Co": -0.33}, "moment_within_spheres_of_topmost_atoms_μB": {"Co": 1.91}, "their_moment_within_spheres_in_the_crystal_μB": {"Co": 1.57}}, "ground_state": {"method": "r²SCAN", "program": "dft", "energy_above_hull_meV_per_atom": 33, "magnetic_order": "ferromagnetic"}, "notes_on_the_results": {"notes": ["Another cut of this face gives 1.76 J/m², as the mean of its two sides."]}, "run_times": {"this_property": ["The learned potential PET-OMat, first guess at the structure, which DFT may not use (6 atoms): 6 s on 4 vCPUs (AMD EPYC).", "The learned potential PET-OMat, screening and relaxations of candidate slabs, 3 runs (at most 96 atoms): from 43 s (1 face) to 6.1 min (12 faces) on 16 vCPUs, summing to 8.2 min.", "r²SCAN relaxation in a fixed cell, 7 runs (spin-polarised, cell with vacuum): from 29 s (18 atoms, 64 k-points, 4 steps) to 3.9 min (36 atoms, 35 k-points, 10 steps) on 16 vCPUs (AMD EPYC), summing to 12 min.", "r²SCAN single point, 14 runs (spin-polarised): from 21 s (6 atoms, 1,815 k-points) to 5.8 min (36 atoms, 64 k-points, cell with vacuum) on 16 vCPUs, summing to 22 min.", "Together these used 11 vCPU-hours.", "These runs were for 7 cuts of its faces together."]}}